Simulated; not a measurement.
{"material": "amorphous Si₇₄Mg₁₈B₈ oxynitride with 15% N", "nominal_atomic_percent": {"B": 3.01, "Mg": 6.78, "N": 9.35, "O": 52.99, "Si": 27.86}, "how_its_cells_were_made": "The learned potential PET-MAD-S 1.6 cooled 6 melts of about 97 atoms (starting temperature 4000 to 4500 K) at 110 to 120 K/ps, with its pressure corrected to DFT's, to 45% of their starting temperature, and then to 300 K in a few ps. VASP, in r²SCAN+rVV10 without spin, then relaxed each glass's atoms and volume at 0 K. Springs kept the hot anions from pairing. So fast a quench leaves more disorder than a real glass has, and the composition may really crystallise or unmix.", "caution": "Some of these results are doubtful; see the notes after them.", "cells": 6, "density": {"method": "The volume that VASP's r²SCAN+rVV10 gave after the learned potential's quench.", "known_error": "It was 4% from the measured density (root mean square) in 45 oxide glasses and dense films.", "caution": "Some of these results are doubtful; see the notes after them.", "g_per_cm3": 2.51, "notes_on_the_results": {"caution": ["In cell 6, 9.1% of the volume lies over 2.2 Å from any atom, where another cell of this glass has 1%. Such holes can put the density, the conductivity and the dielectric constants far under a dense film's."]}}, "thermal_conductivity": {"method": "Calculated by the harmonic theory of Allen and Feldman, in r²SCAN+rVV10 without spin, by our plane-wave PAW DFT code. That relaxed each cell's atoms again at its volume, to 0.003 eV/Å, and found its force constants by perturbation theory, at 500 eV and Γ. They were interpolated to 4×4×4 wavevectors, with the long-ranged forces of the Born charges. A mode's diffusivity sums its couplings to the others by the heat flux, and we gave that sum's delta function a Gaussian's standard deviation of 1.6 meV, which is four spacings of the lower half of the modes. The modes have Bose–Einstein statistics, and the structure is frozen at every temperature. Anharmonicity, the long free paths of sound waves, any electrons' heat and a film's interfaces are left out.", "known_error": "It usually reads low, and it failed its check on films. For about 55 bulk oxide glasses at room temperature, it gave a median 0.8 of the measured value, and 0.65 to 1.1 for eight in ten. About a quarter of those were measured as diffusivities, which we multiplied by our own heat capacities. For 19 oxide and nitride films the median was 0.8 too, but that range was 0.5 to 1.6, and it predicted the changes between one laboratory's films no better than assuming none. In–Zn and In–Ga–Zn oxides read 0.45 to 0.75, and no oxide of Hf or Zr could be checked. Other temperatures are nearly unchecked, and the cold values can be much lower still, as Si₃N₄'s was at 100 K.", "numerical_tests": "In tests on three to fourteen oxide cells each, other k-points, a higher cutoff or HSE06 moved the value at 300 K by under 2%. Twice the atoms moved Al₂O₃'s by 2%, and SiO₂'s by −1 ± 8%. VASP's force constants, with our own sum, agreed within 3% in two cells.", "cautions": ["Some of these results are doubtful; see the notes after them."], "at_300_k_w_per_m_k": 0.998, "its_standard_error_over_the_cells": 0.04, "by_cell_at_300_k_w_per_m_k": {"1": 1.02, "2": 1.1, "3": 1.04, "4": 1.03, "5": 0.963, "6": 0.834}, "thermal_diffusivity_at_300_k_mm2_per_s": 0.521, "by_temperature_w_per_m_k": {"100 K": 0.46, "150 K": 0.666, "200 K": 0.813, "250 K": 0.919, "300 K": 0.998, "400 K": 1.1, "500 K": 1.17, "600 K": 1.21}, "notes_on_the_results": {"cautions": ["In cell 3, some interpolated modes away from Γ are imaginary, and are left out."]}}, "minimum_thermal_conductivity": {"method": "Cahill and Pohl's formula, for comparison, with the speeds of sound from Voigt's averages of VASP's r²SCAN+rVV10 elastic constants. For those a learned potential proposed how the ions follow a strain.", "known_error": "For about 75 oxides and nitrides, the value at 300 K was a median 1.0 times the measured one, and 0.7 to 1.6 for eight in ten. Such cells' Young's moduli average about a fifth under the measured ones, so the speeds are probably a tenth low.", "longitudinal_and_transverse_speeds_km_per_s": [6.79, 3.91], "at_300_k_w_per_m_k": 1.2, "at_high_temperature_w_per_m_k": 1.5}, "thermodynamics": {"method": "Our harmonic sums over the same r²SCAN+rVV10 modes of our DFT code, at constant volume.", "known_error": "They weren't checked against measurements. They leave out anharmonicity, expansion, the glass transition and the configurational entropy.", "heat_capacity_j_per_g_k": {"100 K": 0.256, "150 K": 0.416, "200 K": 0.552, "250 K": 0.666, "300 K": 0.761, "400 K": 0.904, "500 K": 1.0, "600 K": 1.07}, "vibrational_entropy_at_300_k_j_per_k_and_mole_of_atoms": 13.5, "zero_point_energy_mev_per_atom": 103.0}, "vibrations": {"method": "Our sums over the same harmonic r²SCAN+rVV10 modes and Allen–Feldman diffusivities of our DFT code, with the cells pooled. A participation ratio is 1 where all atoms share a mode's energy equally.", "known_error": "They weren't checked against measurements. In four cells of various glasses, VASP's wavenumbers agreed within about 5 cm⁻¹ (root mean square). So small a cell describes the lowest band poorly, and overstates a localised mode's participation ratio.", "columns": ["per cent of the modes", "their mean diffusivity in mm²/s", "per cent of the conductivity at 300 K", "their mean participation ratio at Γ", "per cent of the infrared intensity at Γ, by the Born charges of every cell"], "by_wavenumber_per_cm": {"0 to 100": [4.3, 1.015, 13.9, 0.42, 0.2], "100 to 200": [12.0, 0.719, 26.6, 0.45, 1.1], "200 to 300": [12.4, 0.606, 21.4, 0.45, 1.9], "300 to 400": [12.9, 0.499, 16.5, 0.47, 4.7], "400 to 500": [11.9, 0.381, 10.1, 0.46, 9.0], "500 to 600": [7.5, 0.309, 4.3, 0.38, 5.4], "600 to 700": [6.0, 0.285, 2.6, 0.32, 4.1], "700 to 800": [6.9, 0.245, 2.0, 0.28, 6.1], "800 to 900": [5.3, 0.14, 0.7, 0.18, 10.3], "900 to 1000": [4.8, 0.122, 0.4, 0.12, 14.7], "1000 to 1100": [7.1, 0.204, 0.8, 0.17, 21.6], "1100 to 1200": [5.6, 0.251, 0.6, 0.16, 11.8], "1200 to 1300": [1.8, 0.176, 0.1, 0.08, 3.3], "1300 to 1400": [0.8, 0.085, 0.0, 0.03, 2.8], "1400 to 1500": [0.4, 0.06, 0.0, 0.03, 1.7], "1500 to 1600": [0.2, 0.038, 0.0, 0.02, 0.8], "1900 to 2000": [0.1, 0.04, 0.0, 0.02, 0.3]}}, "dielectric_response": {"method": "Perturbation theory in r²SCAN+rVV10 by our DFT code, on a shifted 2×2×2 mesh, with the ions' part from the harmonic modes at Γ. One soft mode can dominate that part in a cell, so these are medians over every cell.", "known_error": "These weren't themselves checked against measurements. In 356 oxide cells both constants were a median 2% above those of a method in VASP, whose static constant erred by about 25% against measured oxides. That one was 1.6 to 1.8 times too high for five of nine films with much La or Zr, and only 0.4 to 0.6 of the four highest measured constants, those of Nb₂O₅, SrTa₂O₆, LaLuO₃ and a bismuth borate.", "electronic_dielectric_constant": 2.56, "static_dielectric_constant": 5.82, "mean_born_charges_e": {"B": 2.0, "Mg": 2.04, "N": -1.98, "O": -1.72, "Si": 3.23}}, "notes_on_the_results": {"caution": ["In these cells, as last relaxed in r²SCAN+rVV10 by our DFT code, boron has only two neighbours within 2 Å at 1 of 18 sites. The learned potential's fast quench often leaves such atoms, which a real glass needn't have. In r²SCAN+rVV10, cells with them typically have a harmonic mode at 1,800 to 2,100 cm⁻¹, which cells without them lack."]}, "run_times": ["r²SCAN+rVV10 relaxation, perturbation theory with a field and Allen–Feldman sums in our DFT code, 6 runs (96 to 98 atoms): 326 to 460 s each on 16 vCPUs (AMD EPYC)."]}